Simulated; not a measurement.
{"formula": "ErVO4", "space_group": "I4_1/amd", "property": "Seebeck coefficient against doping and temperature", "of": {"carriers": "holes"}, "method": {"name": "Boltzmann equation at a constant relaxation time, on HSE06's bands without spin–orbit coupling, as our own script fitted them to its levels and r²SCAN's", "program": "Our DFT code and BoltzTraP2 26.3.1", "known_error": "In our only tests with gaps over 1 eV in r²SCAN, on three oxides and TiCoSb, whose gaps reach 2.2 eV, it fell short of all 14 measured coefficients, typically by a third. Those tests were with spin–orbit coupling."}, "notes": ["BoltzTraP2 interpolated the bands from 112 k-points that symmetry leaves distinct, and misses further points near the edges by about 1 meV.", "Each mass is that of one parabolic band with as many holes and the same conductivity or Seebeck coefficient.", "The values without an axis are for grains of all orientations side by side.", "While one sign of carrier conducts, the coefficient depends on how the relaxation time changes with energy, and not on its length. The second set of values has scattering in proportion to the density of states, which in doped crystals missed measurements by more, nearly always falling short, and sometimes had the wrong sign.", "Doping only moves the Fermi level in the static crystal's bands, which is crude at 10²¹ per cm³. Phonon drag and polarons are left out, and whether the crystal can be so doped or so heated isn't calculated.", "The remaining notes are on the crystal's structure and ground state.", "Er is calculated as trivalent, with its 4f electrons held in the core, so their moment and levels are left out. Its PAW file is pslibrary's, regenerated with an added f projector that was set by agreement with VASP.", "The gap in r²SCAN is usually too narrow, but the 4f levels that are left out, above all Pr's and Tb's, can really lie inside a wide gap, and make the real one narrower still."], "caution": "Some of these results are doubtful; see the notes after them.", "structure": {"origin_choice": 2, "cell": {"a": 7.06, "c": 6.233}, "sites": [["Er", "4a", 0, 0.75, 0.125], ["V", "4b", 0, 0.25, 0.375], ["O", "16h", 0, 0.0646, 0.1996]], "relaxed_in": "r²SCAN", "starting_structure": "a measured one from the Crystallography Open Database"}, "values": {"net_doping_per_cm3": [1e+18, 1e+19, 1e+20, 1e+21], "seebeck_coefficient_microvolt_per_K": {"300 K": [709, 511, 314, 137], "600 K": [814, 615, 418, 231], "900 K": [869, 671, 473, 278]}, "seebeck_coefficient_with_scattering_by_density_of_states_microvolt_per_K": {"300 K": [665, 467, 271, 93], "600 K": [750, 552, 355, 168], "900 K": [810, 612, 414, 224]}, "seebeck_coefficient_by_axis_microvolt_per_K": {"a": {"300 K": [700, 502, 305, 128], "600 K": [804, 606, 408, 222], "900 K": [862, 664, 466, 273]}, "c": {"300 K": [746, 548, 350, 163], "600 K": [841, 643, 445, 251], "900 K": [885, 686, 488, 291]}}, "conductivity_over_relaxation_time_1e18_per_ohm_m_s": {"300 K": [0.0073, 0.073, 0.73, 7.3], "600 K": [0.0073, 0.073, 0.73, 7.3], "900 K": [0.0072, 0.072, 0.72, 7.2]}, "conductivity_over_relaxation_time_by_axis_1e18_per_ohm_m_s": {"a": {"300 K": [0.0088, 0.088, 0.87, 8.3], "600 K": [0.0081, 0.081, 0.81, 7.9], "900 K": [0.0077, 0.077, 0.77, 7.6]}, "c": {"300 K": [0.0043, 0.043, 0.44, 5.4], "600 K": [0.0057, 0.057, 0.57, 6.1], "900 K": [0.0062, 0.062, 0.62, 6.4]}}, "fermi_level_below_the_valence_band_top_eV": {"300 K": [-0.15, -0.09, -0.03, 0.06], "600 K": [-0.35, -0.24, -0.11, 0.02], "900 K": [-0.58, -0.4, -0.22, -0.03]}, "conductivity_mass_in_electron_masses": {"300 K": [3.9, 3.9, 3.9, 3.8], "600 K": [3.9, 3.9, 3.9, 3.9], "900 K": [3.9, 3.9, 3.9, 3.9]}, "seebeck_mass_in_electron_masses": {"300 K": [5.3, 5.3, 5.3, 5.4], "600 K": [6.0, 6.0, 6.0, 6.2], "900 K": [6.1, 6.1, 6.1, 6.2]}, "highest_power_factor_over_relaxation_time_1e10_W_per_m_K2_s": {"300 K": 14, "600 K": 39, "900 K": 56}, "doping_at_that_power_factor_per_cm3": {"300 K": 1e+21, "600 K": 1e+21, "900 K": 1e+21}, "seebeck_coefficient_at_that_power_factor_microvolt_per_K": {"300 K": 137, "600 K": 231, "900 K": 278}, "gap_of_these_bands_eV": 4.48}, "ground_state": {"method": "r²SCAN", "program": "our DFT code", "energy_above_hull_meV_per_atom": 0, "magnetic_order_without_4f_moments": "none"}, "notes_on_the_results": {"notes": ["The bands are r²SCAN's, corrected by a fit to HSE06's own levels at 57 k-points. Near the edges the fit misses a point that is left out of it by about 1 meV, on average.", "The bands have a gap of 4.48 eV, against a gap of 3.33 eV in r²SCAN. The 4f electrons of Er are held in the core. That leaves out their moments, which would scatter the carriers, and their levels, which may lie in the gap and trap them.", "Within 0.3 eV of their top, the valence bands have maxima at Γ (one valley) and at the zone-boundary point k = (0.5, 0, 0.5) (4 valleys, 0.17 eV lower). Here k is in the reciprocal axes of the conventional cell. Valleys with a barrier of under 15 meV between them count as one.", "These bands leave out spin–orbit coupling, which our DFT code can't give with the PAW files that we made to hold 4f in the core. It would change the coefficient wherever it splits or moves a band's edge. In VASP's r²SCAN, the bands have a gap of 3.32 eV with it, and a gap of 3.32 eV without.", "The highest power factor is sought among the dopings of 10¹⁷ to 10²¹ per cm³ that give the coefficient the carriers' own sign, and leave the Fermi level within 0.5 eV of the gap. At 300, 600 and 900 K it is still rising at one of those limits."]}, "run_times": {"this_property": ["Our DFT code, r²SCAN single point with band energies, 3 runs (12 atoms, 4×4×4 k-mesh): from 5 s (bands at 9 k-points) to 27 s (bands at 104 k-points) on 4 vCPUs, summing to 39 s.", "Gaussian-process model of a hybrid's correction to the bands, 3 runs: 1 s each on 4 vCPUs (AMD EPYC), summing to 3 s.", "Our DFT code, HSE06 single point with band energies, 2 runs (12 atoms, 32 k-points, light settings): 2.1 min (bands at 28 k-points) and 2.3 min (bands at 20 k-points) on 16 vCPUs (Intel Xeon).", "BoltzTraP2, band interpolation and Boltzmann transport (12 atoms, 12 bands, 112 irreducible k-points): 4 s on 4 vCPUs (AMD EPYC).", "BoltzTraP2, band interpolation and search for valleys (12 atoms, 12 bands, 112 irreducible k-points): 2 s on 4 vCPUs (AMD EPYC).", "Together these used 74 vCPU-minutes."]}}